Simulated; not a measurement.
{"formula": "SrCuGe2", "space_group": "Cmcm", "property": "relaxed structure and formation energy", "method": {"name": "r²SCAN", "program": "dft", "known_error": "On alloys and other crystals with few anions or none in our tests, it missed measured formation enthalpies by 0.05 eV per atom and volumes by 1.5% on average. Its competing phases and elements may have used any of our builds. Put on one zero, their energies agreed within 0.13 meV per atom in nine of ten, but about one magnetic run in fifty ended in another state."}, "notes": ["A learned potential took the relaxation's first steps, and DFT finished it. No distortion of lower symmetry was looked for, except any that an order of spins or orbitals brings, so the crystal may be unstable against one.", "The hull is built from a list of measured and predicted phases of these elements, in the same method. Most of those were relaxed by a learned potential and then loosely by DFT, which in a few left the potential's cell as it was.", "In our tests the cohesive energies of 22 transition metals missed by 0.4 eV per atom on average, and a compound carries its elements' errors in proportion.", "The states at the Fermi level are averaged over about 0.1 eV.", "A label such as Ge1 counts that element's sites, in the structure's order.", "The formation energy is relative to fcc Sr (ferromagnetic in r²SCAN, unlike the real metal; the moments lower that metal by about 8 meV per Sr atom), fcc Cu and diamond Ge.", "Our list of phases has no other structure of this formula, so none was compared."], "structure": {"cell": {"a": 4.441, "b": 17.873, "c": 4.163}, "sites": [["Sr", "4c", 0, 0.107, 0.25], ["Cu", "4c", 0, 0.3237, 0.25], ["Ge", "4c", 0, 0.4603, 0.25], ["Ge", "4c", 0, 0.7507, 0.25]], "relaxed_in": "r²SCAN", "before_relaxation": {"source": "a calculated one from the Open Quantum Materials Database", "space_group": "Cmcm", "cell": {"a": 4.48, "b": 17.984, "c": 4.205}, "sites": [["Sr", "4c", 0, 0.1073, 0.25], ["Cu", "4c", 0, 0.324, 0.25], ["Ge", "4c", 0, 0.4602, 0.25], ["Ge", "4c", 0, 0.7507, 0.25]]}}, "values": {"formation_energy_eV_per_atom": -0.459, "energy_above_hull_meV_per_atom": 17, "cohesive_energy_eV_per_atom": 3.82, "band_gap_eV": 0.0, "states_at_fermi_level_per_eV_per_atom": 0.32, "unenhanced_sommerfeld_coefficient_mJ_per_K2_per_mol_of_atoms": 0.76, "density_g_per_cm3": 5.96, "volume_Å3_per_atom": 20.66, "magnetic_order": "none", "dimensions_of_bonding": 3, "is_polar": false, "nearest_neighbours_Å": {"Cu–Ge": 2.44, "Sr–Ge": 3.27}, "neighbours": {"Sr": "10 Ge at 3.27 to 3.44 Å and 4 Cu at 3.29 Å", "Cu": "5 Ge (1 at 2.44, 2 at 2.47 and 2 at 2.57 Å) and 4 Sr at 3.29 Å", "Ge1": "1 Cu at 2.44 Å, 2 Ge at 2.52 Å and 6 Sr (4 at 3.27 and 2 at 3.44 Å)", "Ge2": "4 Cu (2 at 2.47 and 2 at 2.57 Å), 4 Ge at 3.04 Å and 4 Sr (2 at 3.29 and 2 at 3.40 Å) [distorted cuboctahedron]"}, "lowest_mixture_of_other_formulas": [{"formula": "Sr2CuGe3", "space_group": "Fmmm", "share_of_atoms": 0.5, "formation_energy_eV_per_atom": -0.617, "structure_is_from": "Alexandria"}, {"formula": "SrCu2Ge2", "space_group": "I4/mmm", "share_of_atoms": 0.417, "formation_energy_eV_per_atom": -0.403, "structure_is_from": "the Materials Project"}, {"formula": "Ge", "share_of_atoms": 0.083}], "energy_above_that_mixture_meV_per_atom": 17}, "notes_on_the_results": {"notes": ["The relaxed crystal is itself among the listed phases, one built by analogy with a form of SrCuSn₂.", "No lower state came from starting with parallel or opposed spins."]}, "run_times": {"relaxation_and_ground_state": ["The learned potential PET-MAD, first guess at the structure, which DFT may not use (8 atoms): 11 s on 4 vCPUs (Intel Xeon).", "r²SCAN single point, 8 runs (8 atoms): from 12 s (60 k-points, spin-polarised) to 27 s (196 k-points, spin-polarised, light settings) on 4 vCPUs (AMD EPYC), summing to 2.3 min.", "r²SCAN single point, 4 runs (16 atoms, spin-polarised, light settings): from 11 s (98 k-points) to 14 s (120 k-points) on 16 vCPUs (AMD EPYC), summing to 50 s.", "r²SCAN relaxation, 2 runs (8 atoms, 5 steps): 9 s (280 k-points) and 14 s (512 k-points) on 16 vCPUs (AMD EPYC).", "r²SCAN single point with band energies (8 atoms, 270 k-points, bands at 238 k-points): 8 s on 16 vCPUs (AMD EPYC).", "Together these used 32 vCPU-minutes."]}}